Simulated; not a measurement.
{"formula": "CaMg2Pt", "space_group": "Pnma", "property": "plasma frequency and Fermi velocity", "method": {"name": "r²SCAN", "program": "The DFT code and BoltzTraP2 26.3.1", "known_error": "In our tests on 28 metals, its plasma frequencies missed the measured ones by 13% in the median and were mostly too high, most of all in the magnets Fe and FeSn, at 1.7 and 2.6 times the measured."}, "notes": ["BoltzTraP2 interpolated the bands from 1836 irreducible k-points. The sums over the Fermi surface are at 300 K, without spin–orbit coupling. The plasma frequency is Drude's, unscreened. All electrons are taken to have one mean free path λ, which isn't calculated. Correlations that make electrons heavier are left out."], "structure": {"cell": {"a": 7.917, "b": 7.94, "c": 5.665}, "sites": [["Ca", "4c", 0.0329, 0.25, 0.0964], ["Mg", "8d", 0.165, 0.0576, 0.6036], ["Pt", "4c", 0.3737, 0.25, 0.8871]], "relaxed_in": "r²SCAN", "starting_structure": "a calculated one from the Materials Cloud three-dimensional crystals database, as copied in the data set Massive Atomic Diversity"}, "values": {"plasma_frequency_eV": 3.85, "rms_fermi_velocity_1e5_m_per_s": 4.89, "resistivity_times_mean_free_path_1e-16_ohm_m2": 17.3, "lowest_plasma_frequency_eV": 3.39, "highest_plasma_frequency_eV": 4.13, "resistivity_times_mean_free_path_along_best_axis_1e-16_ohm_m2": 15.0, "resistivity_times_mean_free_path_along_worst_axis_1e-16_ohm_m2": 21.4}, "ground_state": {"method": "r²SCAN", "program": "dft", "energy_above_hull_meV_per_atom": 0, "magnetic_order": "none"}, "notes_on_the_results": {"notes": ["The plasma frequency is 4.13 eV along b, 4.00 along a and 3.39 along c, with a root mean square of 3.85.", "The resistivity times λ is 15.0 × 10⁻¹⁶ Ω m² along b, 16.5 along a and 21.4 along c, with a harmonic mean of 17.3."]}, "run_times": {"this_property": ["r²SCAN single point with band energies, 10 runs (16 atoms, 128 k-points): from 10 s (bands at 45 k-points) to 50 s (bands at 918 k-points) on 16 vCPUs (AMD EPYC), summing to 4.6 min.", "BoltzTraP2, band interpolation and Boltzmann transport, 5 runs (16 atoms): from 4 s (7 bands, 45 irreducible k-points) to 24 s (7 bands, 1,836 irreducible k-points) on 4 vCPUs (AMD EPYC), summing to 47 s.", "Together these used 77 vCPU-minutes."]}}